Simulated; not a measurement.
{"formula": "K2AgAs3Se6", "space_group": "P2_1/c", "property": "point defect", "of": {"defect": "Ba on K's site", "site": ["K", "4e", 0.2813, 0.6331, 0.6133]}, "method": {"name": "r²SCAN+rVV10 supercell at one k-point, searched from several starting structures in PBEsol, corrected for its size, and set against HSE06's band edges", "program": "VASP 6.6.1, with our DFT code for the band edges and the permittivity, and pydefect 0.10.1 for the correction"}, "notes": ["Charges from +1 to −1 were calculated, in a supercell of 96 atoms whose images lie 14.7 Å apart. There, at one mean-value k-point, away from Γ, VASP relaxed eleven defect structures with PBEsol, and then, with r²SCAN+rVV10, the best at each charge that the defect held. A relaxation stops, often at its first step in the second functional, once it is predicted to gain under 4 meV more in the first or 8 meV in the second, and that gain is counted. One that runs out of steps may have up to 50 meV left. The size correction (after Kumagai and Oba) uses a static permittivity of 8.9 to 11.8 by axis. Of two sites it is on the one that is lowest at a charge of +1, by 0.06 eV in PBEsol. Its other charges were started only there, and on another site its levels may differ.", "Only the nearest neighbours are listed, so longer bonds may be left out.", "The remaining notes are on the crystal's structure and ground state.", "r²SCAN+rVV10 puts Cu's and Ag's filled d levels too high, so such a compound's gap is typically 0.6 to 1.1 eV too narrow, and can close."], "caution": "Some of these results are doubtful; see the notes after them.", "structure": {"cell": {"a": 12.598, "b": 7.504, "c": 17.93, "beta": 127.96}, "sites": [["K", "4e", 0.0846, 0.1175, 0.2399], ["K", "4e", 0.2813, 0.6331, 0.6133], ["Ag", "4e", 0.0266, 0.0097, 0.4269], ["As", "4e", 0.2816, 0.0919, 0.6575], ["As", "4e", 0.3341, 0.558, 0.3699], ["As", "4e", 0.3863, 0.169, 0.5066], ["Se", "4e", 0.0889, 0.2234, 0.056], ["Se", "4e", 0.1527, 0.6924, 0.229], ["Se", "4e", 0.2158, 0.0943, 0.9196], ["Se", "4e", 0.2522, 0.5844, 0.959], ["Se", "4e", 0.3839, 0.2098, 0.8142], ["Se", "4e", 0.4582, 0.2426, 0.6644]], "relaxed_in": "r²SCAN+rVV10", "starting_structure": "a measured one from the Crystallography Open Database"}, "values": {"host_band_gap_eV": 2.14, "stable_charges": [1, 0], "further_charges_may_be_stable": true, "transition_levels": [{"charges": "+1/0", "above_valence_band_eV": null, "below_conduction_band_eV": null}], "formation_energy_with_fermi_level_at_valence_band_top_eV": {"+1": -0.45, "0": null}, "formation_energy_with_fermi_level_in_mid_gap_eV": 0.61, "growth_for_these_energies": {"favours_the_defect": "most", "chemical_potentials_from_elements_at_0_K_eV": {"Ba": -4.88, "K": -2.42}, "in_equilibrium_with": ["elemental As", "solid Ag₃AsSe₃", "solid Ba₂As₂Se₅ from the Materials Project"]}, "unpaired_electrons": {"+1": 0, "0": 1}}, "ground_state": {"method": "r²SCAN+rVV10", "program": "our DFT code", "energy_above_hull_meV_per_atom": 0, "magnetic_order": "none"}, "notes_on_the_results": {"notes": ["Aligned by the mean electrostatic potential, HSE06's valence-band top lies 0.30 eV below r²SCAN+rVV10's, and its conduction-band bottom 0.27 eV above r²SCAN+rVV10's, whose gap is 1.57 eV with the supercell's settings. Unless it is said below, a deep level stays put while those edges move, so its depth changes by that edge's shift.", "It isn't known whether the defect can turn negative.", "At a charge of +1, it has 8 Se at 3.33 to 3.68 Å, 1 As at 3.52 Å and 1 Ag at 4.00 Å, where K had 8 Se at 3.32 to 3.74 Å, 1 As at 3.53 Å and 1 Ag at 4.03 Å. At a charge of 0 the defect has the localised electron. 26% of its orbital is on one As, with 18% on one Se and 6% on another As nearby. The first As's 3 bonds to Se, of 2.37 to 2.42 Å, change by between −0.04 and +0.30 Å.", "The following capture's numbers are only for information, and aren't settled, since the energy of one of its two charges isn't. At a charge of 0 the defect can capture a hole from the valence-band top, which frees 1.79 eV. The atoms then move, by 4.5 amu^½ Å in mass-weighted distance, and give 0.50 eV to phonons, so the emission peaks at 1.29 eV. Of that relaxation, 0.06 eV is the correction for the cell's size, mostly for the ions' polarisation beyond it. The motion and its forces are only those within the cell. By the forces that set off that motion, the phonons' mean energy is 19 meV, and so the Huang–Rhys factor is 26. That makes the band 0.23 eV wide at half its height in the cold, and 0.39 eV at 300 K. The two states' parabolas cross 0.83 eV up, which is the classical barrier to capture without light. Any error in HSE06's gap passes into these energies.", "At a charge of −1 the extra electrons spread widely from each of the search's usual starting structures that settled in PBEsol, whose conduction band lies too low. A DX centre isn't ruled out.", "At a charge of 0 the electron is loosely trapped. In our tests such ones came out up to 1.1 eV deeper than in HSE06, so that charge's energy and levels aren't settled.", "These numbers aren't settled, and are only for information. With the Fermi level at the valence-band top, the formation energy came out at 1.33 eV at a charge of 0. A localised carrier's energy is from an orbital of the distorted cell without it, and moves with its band edge from r²SCAN to HSE06. Counted from the valence-band top, the runs put the level (+1/0) at 1.79 eV.", "With the Fermi level less than 0.45 eV above the valence-band top its energy is below zero, so it would form until it had pushed the Fermi level back."], "on_the_method": {"known_error": "Twenty donors' levels were 0.15 eV from measured ones on average, but the seven deeper than 0.1 eV were 0.4 off and the worst 1.4; formation energies were 0.5 eV off for Schottky and Frenkel pairs, nearly all in halides, and a like calculation of neutral oxygen vacancies was 0.8 eV off."}}, "run_times": {"this_property": ["Our DFT code, r²SCAN single point, 2 runs (48 atoms): 25 s (12 k-points) and 40 s (32 k-points) on 16 vCPUs (Intel Xeon).", "Our DFT code, r²SCAN single point with band energies, 4 runs (48 atoms): from 31 s (18 k-points, bands at 4 k-points) to 2.2 min (12 k-points, bands at 55 k-points) on 16 vCPUs, summing to 5.6 min.", "Our DFT code, HSE06 single point with band energies (48 atoms, 4 k-points, bands at 3 k-points): 1.8 h on 32 vCPUs (Intel Xeon).", "Our DFT code, r²SCAN DFPT Γ-point phonons, permittivity and Born charges with their ground state (48 atoms, 12 k-points, further k-points of its own for the field's response): 22 min on 16 vCPUs (Intel Xeon).", "pydefect, finite-size charge corrections, 16 runs: 2 to 6 s each on 4 vCPUs (AMD EPYC), summing to 40 s.", "Its runs, timed or not, include those on the perfect crystal, and any on an element, but not those behind its hull of competing phases."]}}